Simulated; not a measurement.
{"formula": "Fe5O4F8", "space_group": "Cmmm", "property": "Bader charges", "method": {"name": "r²SCAN+U (U = 2.5 eV on Fe), with Bader's analysis of the density", "program": "our DFT code", "known_error": "In our tests on over 100 crystals, our DFT code's and VASP's mean charges of an element differed by 0.01 e in the median, and by about 0.3 e at most, in perchlorates, where our DFT code's match a calculation with all the electrons."}, "notes": ["Sites are numbered by element in the order of the structure's list, and are given only where an element's atoms differ by 0.05 e or more.", "A Bader charge is not an oxidation state: in a salt it's usually smaller, and in an alloy it also counts how the atoms share the space.", "Our own script averages the atoms' charges, and gives any maximum of the density on a bond between two like atoms of a non-metal or metalloid to those atoms.", "The remaining notes are on the crystal's structure and ground state.", "In our tests on five chlorides and bromides, the gap in r²SCAN with a U was up to 1.5 eV too narrow. We have tested no fluoride, whose gap may be several eV too narrow.", "r²SCAN+U can choose the wrong magnetic order, or give one to a crystal that really has none."], "caution": "The crystal's structure or ground state is in some doubt; see the notes after the results.", "structure": {"cell": {"a": 6.369, "b": 6.869, "c": 8.789}, "sites": [["Fe", "2a", 0, 0, 0], ["Fe", "4k", 0, 0, 0.327], ["Fe", "4l", 0, 0.5, 0.1804], ["O", "8o", 0.1958, 0, 0.156], ["F", "4h", 0.194, 0, 0.5], ["F", "4i", 0, 0.3091, 0], ["F", "8n", 0, 0.2889, 0.322]], "relaxed_in": "r²SCAN+U (U = 2.5 eV on Fe)", "starting_structure": "a calculated one from the Materials Project"}, "values": {"mean_charges_e": {"Fe": 2.07, "O": -1.1, "F": -0.74}, "charges_of_unlike_sites_e": {"Fe1": 2.02, "Fe2": 2.08, "Fe3": 2.07, "F1": -0.72, "F2": -0.77, "F3": -0.73}, "mean_basin_volumes_Å3": {"Fe": 7.4, "O": 12.5, "F": 13.2}}, "ground_state": {"method": "r²SCAN+U", "program": "our DFT code", "energy_above_hull_meV_per_atom": 63, "magnetic_order": "ferrimagnetic", "kind_of_order_is_decided_in_this_method": false}, "notes_on_the_results": {"notes": ["The remaining notes are on the crystal's structure and ground state.", "Learned potentials relaxed some other structures of this formula and put them higher, and DFT didn't calculate them, so one may still be lower.", "The magnetic order is undecided, since the lowest states are too close to rank with confidence.", "The gap depends on the order: in r²SCAN+U and on the same k-points, another state, with opposed spins and no net moment, has a gap that is 0.10 eV wider."]}, "run_times": {"this_property": ["Our DFT code, r²SCAN+U single point with Bader charges (17 atoms, 240 k-points, spin-polarised): 34 s on 16 vCPUs (AMD EPYC)."]}}